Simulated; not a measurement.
{"formula": "Pb5SnSe6", "space_group": "C2/m", "property": "band gap", "method": {"name": "HSE06, without phonons or spin–orbit coupling, but for the values that name the coupling", "program": "dft", "known_error": "In our tests on 27 semiconductors to which it gave under 1 eV, HSE06 missed the measured gap by 0.2 eV on average."}, "notes": ["The change that spin–orbit coupling makes to the gap is from HSE06 made self-consistent with it.", "In our tests on 16 gaps under 4 eV, HSE06 with the coupling was 0.2 eV narrower than measured on average, and it can be 1 eV narrower in an ionic crystal.", "Coordinates of k are in the reciprocal axes of the conventional cell.", "The remaining notes are on the crystal's structure and ground state.", "The ground state's two gaps alone don't show whether spin–orbit coupling has inverted the bands."], "caution": "Some of these results are doubtful; see the notes after them.", "values": {"band_gap_eV": 0.45, "gap_type": "direct", "valence_top_at": "zone-boundary point k = (0, 1, 0)", "conduction_bottom_at": "zone-boundary point k = (0, 1, 0)", "least_direct_gap_eV": 0.45, "band_gap_with_spin_orbit_eV": 0.0}, "structure": {"cell": {"a": 7.492, "b": 12.977, "c": 7.49, "beta": 109.47}, "sites": [["Pb", "2a", 0, 0, 0], ["Pb", "4g", 0, 0.3321, 0], ["Pb", "4h", 0, 0.1663, 0.5], ["Sn", "2d", 0, 0.5, 0.5], ["Se", "4i", 0.2545, 0, 0.7486], ["Se", "8j", 0.2464, 0.3357, 0.7467]], "relaxed_in": "r²SCAN+rVV10", "starting_structure": "a calculated one from the Alexandria database"}, "ground_state": {"method": "r²SCAN+rVV10", "program": "dft", "energy_above_hull_meV_per_atom": 10, "band_gap_eV": 0.29, "band_gap_with_spin_orbit_eV": 0.1, "magnetic_order": "none"}, "notes_on_the_results": {"notes": ["The conduction bands are as low at Γ, to within 0.01 eV.", "With the coupling, any gap is under 0.05 eV."]}, "run_times": {"this_property": ["HSE06 single point with band energies, 2 runs (12 atoms, 60 k-points): 57 s (bands at 5 k-points) and 73 s (bands at 3 k-points) on 32 vCPUs (Intel Xeon).", "HSE06 single point with band energies, 4 runs (12 atoms): from 24 s (18 k-points, bands at 5 k-points) to 36 s (3×3×3 k-mesh, bands at 5 k-points) on 16 vCPUs (Intel Xeon), summing to 2.1 min.", "HSE06+SOC single point with band energies (12 atoms, 3×3×3 k-mesh, bands at 2 k-points): 2.7 min on 32 vCPUs (Intel Xeon).", "Together these used 3.2 vCPU-hours."]}}